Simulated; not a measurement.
{"material": "amorphous B₅₃Si₄₇ at 2.179 g/cm³", "family": "covalent amorphous films", "design": {"base": "Si", "second": "B", "second_percent": 53, "third": null, "third_percent": 0, "fourth": null, "fourth_percent": 0, "packing": 92}, "nominal_atomic_percent": {"B": 53.0, "Si": 47.0}, "method": "One cell of this glass, which learned potentials quenched from the melt and DFT then relaxed. One cell's values scatter about the glass's. Springs hindered gas molecules from forming while it was hot, and where there is Si they also hinder any O from bonding to C or H. The density is an input. So fast a quench leaves far more dangling bonds than a real film has, and the composition may really crystallise or unmix. VASP then calculated the cells in r²SCAN+rVV10 at one k-point, without spin. A cell counts as relaxed if no force is over 0.15 eV/Å. A learned potential proposes how the ions follow a strain or a field, and directions in which it slides are pinned. That can leave one cell's modulus a fifth too high. The moduli are Voigt's averages, an upper bound. Neighbours are counted within 0.4 Å of the sum of their covalent radii but not across four-membered rings, and their means are over the atoms other than hydrogen. The mean bond length averages each kind of bond's median, and leaves out bonds to hydrogen. The formation energy is from the elements' crystals and molecules, whose runs had their own cutoff and k-meshes, with no correction. The electrons' responses are plain r²SCAN's. The spectrum is of independent electrons on a finer mesh, with the empty bands raised by HSE06's shift. The index is at 633 nm, from ε∞ in a finite field, with that spectrum's dispersion. A defect's absorption can pull a cell's index below √ε∞.", "check_against_measurements": {"summary": "Against measurements on deposited films, at their measured densities, this method's mean error, and its root-mean-square error in a change, were: Young's modulus 15% high and 31% (9 cases, and 4 with no value); index 31% high and 76% (10 cases, and 7 with no value); dielectric constant κ 4% low and 23% (13 cases, and 1 with no value). Over amorphous materials of all sorts, they were 1% high and 2% for 50 bond lengths, and 1% high and 13% for 53 coordination numbers. The index did no better than predicting no change. No formation energy or thermal conductivity was compared.", "properties": {"Young's modulus": {"bar": "missed, with an error in a change of 31%, against a bar of 22% and 143% for predicting no change", "least_change_taken_as_resolved": "37%"}, "dielectric constant κ": {"bar": "missed, with an error in a change of 23%, against a bar of 15% and 40% for predicting no change", "least_change_taken_as_resolved": "27%"}, "mean bond length": {"bar": "missed, with an error in a change of 2.7% among films, against a bar of 2% and 22% for predicting no change", "least_change_taken_as_resolved": "4%"}, "mean coordination number": {"bar": "missed, with an error in a change of 13% (15% among films), against a bar of 10% and 69% for predicting no change", "least_change_taken_as_resolved": "17%"}}, "failed": {"refractive index": "an error in a change of 76%, against a bar of 3.5% and 18% for predicting no change"}}, "atoms_in_the_cell": {"B": 52, "Si": 46}, "density_g_per_cm3": 2.179, "youngs_modulus_gpa": 154.53, "mean_coordination": 4.776, "mean_bond_length_angstrom": 2.03, "formation_energy_ev_per_atom": 0.259, "pressure_gpa": -6.426, "bulk_modulus_gpa": 83.751, "shear_modulus_gpa": 64.793, "failures": [], "structure_from_the_learned_potential": {"cubic_cell_side_angstrom": 11.221, "positions_angstrom": {"B": [[6.948, 0.627, 5.062], [7.74, 3.305, 5.798], [9.246, 2.295, 6.121], [2.453, 3.084, 1.863], [1.4, 8.808, 1.951], [7.248, 9.734, 10.482], [4.434, 4.768, 3.895], [3.314, 9.954, 3.785], [8.037, 6.811, 0.332], [2.762, 8.341, 3.069], [4.253, 9.202, 2.46], [9.889, 10.542, 11.135], [9.292, 1.973, 1.622], [2.471, 2.389, 5.724], [5.746, 4.508, 10.541], [5.103, 7.02, 6.514], [10.615, 9.599, 9.817], [8.186, 0.495, 3.788], [7.948, 10.525, 9.034], [8.689, 0.563, 5.619], [3.856, 10.034, 0.944], [7.902, 8.694, 9.123], [3.053, 8.477, 1.298], [5.001, 5.569, 0.625], [6.352, 2.308, 5.159], [9.883, 8.776, 0.038], [2.103, 9.838, 0.617], [7.506, 1.64, 6.439], [9.044, 3.25, 4.59], [9.826, 1.053, 2.95], [10.359, 2.927, 7.416], [5.886, 5.853, 7.36], [9.63, 8.17, 9.538], [1.564, 9.699, 3.513], [2.638, 1.803, 0.721], [6.817, 1.647, 3.562], [8.324, 11.153, 10.645], [5.114, 6.217, 10.277], [4.763, 7.974, 9.843], [8.52, 2.218, 3.195], [2.394, 0.08, 3.087], [9.589, 1.533, 4.468], [4.032, 11.023, 2.419], [8.54, 5.407, 0.799], [9.38, 9.615, 8.422], [3.97, 3.135, 2.925], [8.262, 8.257, 10.8], [8.458, 9.777, 0.586], [9.618, 11.072, 9.446], [2.691, 0.161, 1.316], [1.231, 10.61, 1.974], [7.353, 3.291, 4.034]], "Si": [[8.161, 6.534, 4.844], [10.838, 0.392, 1.289], [2.992, 2.056, 9.925], [0.845, 7.34, 6.58], [6.488, 5.068, 3.636], [4.324, 3.063, 5.052], [0.119, 9.144, 5.07], [1.423, 9.79, 9.92], [1.563, 0.609, 8.792], [2.826, 6.238, 3.784], [3.578, 4.879, 1.943], [5.211, 1.573, 2.34], [10.79, 2.416, 0.063], [2.569, 4.112, 8.707], [5.061, 0.891, 9.544], [7.672, 5.098, 6.787], [6.291, 8.108, 5.259], [2.494, 0.658, 6.657], [0.854, 4.234, 0.91], [10.277, 5.557, 1.855], [3.374, 6.969, 11.124], [1.144, 3.588, 6.751], [9.536, 8.338, 3.681], [1.491, 5.637, 10.205], [8.066, 9.888, 2.634], [6.241, 7.484, 8.577], [7.863, 4.318, 10.461], [3.243, 7.937, 6.718], [3.667, 10.051, 5.76], [10.624, 1.593, 8.974], [5.982, 10.361, 6.032], [9.736, 10.191, 6.443], [10.019, 5.0, 4.154], [2.299, 2.009, 3.737], [4.84, 4.867, 8.731], [3.132, 8.553, 8.927], [6.708, 0.431, 7.897], [9.419, 4.615, 8.323], [10.84, 7.873, 1.637], [6.517, 6.397, 1.728], [5.175, 9.897, 10.625], [5.744, 2.478, 0.008], [6.1, 8.505, 2.907], [0.941, 5.453, 5.184], [10.793, 6.587, 8.798], [8.068, 1.827, 0.1]]}}, "structure_relaxed_by_dft": {"cubic_cell_side_angstrom": 11.221, "positions_angstrom": {"B": [[6.981, 0.634, 5.058], [7.769, 3.317, 5.786], [9.26, 2.304, 6.125], [2.402, 3.047, 1.912], [1.382, 8.795, 1.932], [7.16, 9.746, 10.454], [4.439, 4.756, 3.975], [3.288, 9.982, 3.766], [7.879, 6.8, 0.365], [2.758, 8.36, 3.061], [4.239, 9.254, 2.444], [9.858, 10.502, 11.13], [9.352, 1.939, 1.584], [2.467, 2.377, 5.742], [5.799, 4.43, 10.457], [5.074, 7.009, 6.412], [10.595, 9.558, 9.804], [8.195, 0.492, 3.769], [7.929, 10.554, 9.025], [8.714, 0.565, 5.604], [3.835, 10.07, 0.905], [7.866, 8.737, 9.095], [3.054, 8.498, 1.282], [4.818, 5.51, 0.853], [6.378, 2.313, 5.149], [9.825, 8.742, 0.03], [2.076, 9.835, 0.608], [7.543, 1.658, 6.432], [9.075, 3.258, 4.584], [9.875, 1.134, 2.949], [10.398, 2.902, 7.397], [5.92, 5.906, 7.313], [9.577, 8.144, 9.536], [1.549, 9.696, 3.503], [2.596, 1.814, 0.713], [6.838, 1.652, 3.553], [8.297, 11.15, 10.633], [5.2, 6.032, 10.609], [4.716, 7.1, 9.521], [8.518, 2.226, 3.173], [2.344, 0.075, 3.075], [9.636, 1.549, 4.486], [3.985, 11.05, 2.402], [8.656, 5.436, 0.649], [9.35, 9.596, 8.418], [3.927, 3.116, 2.967], [8.173, 8.233, 10.78], [8.391, 9.767, 0.564], [9.612, 11.049, 9.428], [2.638, 0.18, 1.293], [1.191, 10.598, 1.971], [7.372, 3.299, 4.013]], "Si": [[8.141, 6.518, 4.801], [10.822, 0.355, 1.268], [2.979, 2.119, 9.906], [0.906, 7.358, 6.672], [6.499, 5.072, 3.61], [4.322, 3.04, 5.115], [0.164, 9.13, 5.111], [1.44, 9.717, 9.897], [1.618, 0.549, 8.802], [2.836, 6.273, 3.874], [3.417, 4.871, 2.072], [5.193, 1.577, 2.387], [10.829, 2.365, 0.009], [2.527, 4.157, 8.724], [5.126, 1.1, 9.591], [7.746, 5.137, 6.782], [6.246, 8.109, 5.213], [2.543, 0.662, 6.67], [0.838, 4.172, 0.919], [10.306, 5.519, 1.837], [3.311, 6.984, 11.093], [1.146, 3.613, 6.771], [9.531, 8.326, 3.69], [1.453, 5.62, 10.261], [8.057, 9.893, 2.63], [6.339, 7.522, 8.436], [7.917, 4.234, 10.411], [3.311, 8.019, 6.832], [3.692, 10.065, 5.729], [10.65, 1.543, 8.925], [5.982, 10.393, 6.053], [9.731, 10.174, 6.429], [10.064, 5.021, 4.161], [2.258, 1.975, 3.777], [4.745, 5.056, 8.751], [3.652, 8.778, 9.11], [6.714, 0.515, 7.903], [9.465, 4.58, 8.294], [10.83, 7.829, 1.616], [6.405, 6.481, 1.752], [5.093, 10.164, 10.514], [5.804, 2.586, 0.084], [6.065, 8.578, 2.902], [0.952, 5.486, 5.241], [10.783, 6.572, 8.836], [8.122, 1.864, 0.061]]}}, "run_times": ["melt and quenches on learned NEPs in LAMMPS, and an anneal on PET-MAD-S 1.6, 6 runs (98 to 102 atoms): 4,046 to 7,311 s each on 4 vCPUs (AMD EPYC).", "r²SCAN+rVV10 relaxation in VASP, 6 runs (98 to 102 atoms): 341 to 1,314 s each on 16 vCPUs (AMD EPYC, Intel Xeon).", "r²SCAN response to a field in VASP, 2 runs (98 atoms): 1,388 to 1,403 s each on 16 vCPUs (AMD EPYC).", "r²SCAN+rVV10 force constants in VASP, with no result: 301 s on 16 vCPUs (AMD EPYC).", "r²SCAN+rVV10 elastic constants in VASP, 6 runs (98 to 102 atoms): 463 to 1,203 s each on 16 vCPUs (AMD EPYC, Intel Xeon).", "HSE06 levels in VASP, 4 runs (98 to 102 atoms): 49 to 94 s each on 16 vCPUs (AMD EPYC, Intel Xeon).", "r²SCAN optical spectrum in VASP, 4 runs (98 to 102 atoms): 179 to 328 s each on 16 vCPUs (AMD EPYC, Intel Xeon).", "r²SCAN response to a field in VASP, with no result, 2 runs: 35 to 60 s each on 16 vCPUs (AMD EPYC, Intel Xeon).", "r²SCAN+rVV10 force constants in VASP (98 atoms): 516 s on 16 vCPUs (AMD EPYC)."]}